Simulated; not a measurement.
{"formula": "Tl3ZrSb3S8", "space_group": "R-3m", "property": "spin–orbit splittings at the band edges", "method": {"name": "r²SCAN with spin–orbit coupling", "program": "dft", "known_error": "In our tests on 11 semiconductors with no atom heavier than tellurium, r²SCAN's split-off energies were typically 5% under the measured ones (in Carrier and Wei, arXiv:cond-mat/0403409), while its gaps are usually too narrow, and its spin splittings have had only one test against measurement (Sakano et al., arXiv:1205.3005)."}, "notes": ["The bands, and so the gap, were made self-consistent with spin–orbit coupling, with no atom moved.", "The crystal has an inversion, which with time reversal keeps every level twofold, so no band's spins are split.", "Coordinates of k are in the reciprocal axes of the conventional cell.", "The remaining notes are on the crystal's structure and ground state.", "The ground state's two gaps alone don't show whether spin–orbit coupling has inverted the bands.", "Without spin–orbit coupling, a narrow gap in r²SCAN+rVV10 of a compound of Sb, Te, Hg or Tl can be too wide as well as too narrow.", "With spin–orbit coupling a gap in r²SCAN+rVV10 is usually too narrow, unless the bands are inverted, so it needn't be nearer the real one than the gap without."], "caution": "Some of these results are doubtful; see the notes after them.", "structure": {"cell": {"a": 7.844, "c": 22.215}, "sites": [["Tl", "9d", 0.5, 0, 0.5], ["Zr", "3a", 0, 0, 0], ["Sb", "9e", 0.5, 0, 0], ["S", "6c", 0, 0, 0.2639], ["S", "18h", 0.159, 0.841, 0.0653]], "relaxed_in": "r²SCAN+rVV10", "starting_structure": "a calculated one from the Alexandria database"}, "values": {"r²SCAN_gap_without_the_coupling_eV": 0.64, "r²SCAN_gap_with_the_coupling_eV": 0.48, "valence_top_at": "zone-boundary point k = (0, 0.5, 1)", "conduction_bottom_at": "Γ", "valence_spin_splitting_meV": 0, "valence_spin_splitting_coefficient_α_eV_Å": 0, "conduction_spin_splitting_meV": 0, "conduction_spin_splitting_coefficient_α_eV_Å": 0}, "ground_state": {"method": "r²SCAN+rVV10", "program": "dft", "energy_above_hull_meV_per_atom": 27, "magnetic_order": "none"}, "notes_on_the_results": {"notes": ["In so narrow a gap the coupling may have inverted the bands, which this calculation doesn't check.", "Without the coupling, neither edge is a threefold level that lies clear of the other bands, so no split-off energy is given."]}, "run_times": {"this_property": ["r²SCAN single point, 2 runs (15 atoms): 4 s (25 k-points) and 8 s (100 k-points) on 4 vCPUs (AMD EPYC).", "r²SCAN single point with band energies (15 atoms, 4×4×4 k-mesh, bands at 60 k-points): 7 s on 16 vCPUs (AMD EPYC).", "r²SCAN single point with band energies (15 atoms, 4×4×4 k-mesh, bands at 8 k-points): 8 s on 4 vCPUs (AMD EPYC).", "r²SCAN+SOC single point with band energies (15 atoms, 50 k-points, with a search for the band edges): 1.8 min on 16 vCPUs (AMD EPYC).", "Together these used 32 vCPU-minutes."]}}